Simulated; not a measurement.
{"material": "amorphous Si₀.₉Mg₀.₁O₁.₉ on monolayer WS₂", "family": "amorphous insulators on monolayer channels", "design": {"channel": "WS2", "host": "Si", "guest": "Mg", "share": 0.1, "nitrogen": 0}, "what": "one periodic stack of amorphous Si₀.₉Mg₀.₁O₁.₉ and monolayer WS₂, with two interfaces", "formula": "Mg4W12H8O88S24Si40", "method": "A stack is periodic, with one perfect trigonal prismatic sheet of 12 formula units between the two faces of a film of the insulator. The film was melted and quenched alone by the learned potential PET-MAD, with every mass set to 25 u, and four hydrogens on each face, which extra anions balance (two H₂O in an oxide). Restraints kept it within 21 Å, the anions apart, and each hydrogen on an anion near its face. That potential, with D3's dispersion, laid the sheet on the film and set the stack's height. Then r²SCAN+rVV10 relaxed its atoms for up to about eight steps at Γ, and r²SCAN at one other k-point lined up the sheet and the film's middle by the potentials at their atoms. The insulator's edges are medians over 6 cells of the glass alone, which PET-MAD quenched and r²SCAN relaxed. They are from PBE0 with 1/ε∞ of exact exchange, in one snapshot of PET-MAD's zero-point and 300 K vibrations. The sheet is cut from the 2H crystal, as r²SCAN+rVV10 relaxes that. Its edges are the free sheet's in HSE06, each moved as spin–orbit coupling moves r²SCAN's. The code is our DFT code, but for the crystal, the spin–orbit shifts and the glass's ε∞, which are VASP's.", "check_against_measurements": {"summary": "This method failed its check, against 20 barriers for holes by photoemission on MoS₂ and WS₂ of one or more layers. A change of insulator was 1.31 eV off (root mean square), where 0.5 was allowed and predicting no change gives 1.28. The values were 1.0 eV off, and the worst, one each of TiO₂ and ZnO, 2.5 eV. Three changes of channel on silica were 0.95 eV off, against 0.57. Six conduction edges by internal photoemission were from 0.4 eV too low to 1.4 eV too high. These figures are from before hydrogen was tethered to the anions in the melt. The channel's gap, which the barrier for electrons subtracts, is unchecked, as are the density, the permittivity and the bonds.", "properties": {}}, "caveats": ["The barriers rest on the dipoles of the film's faces, which the potential and the assumed amount of hydrogen set, and the standard errors leave that out. The potential feels no long-range field, and nothing keeps a film unpolarised. So a stack's barriers are for the film's middle, between faces whose own can differ by 2 eV. An insulator that is grown on a sheet may meet it quite differently, and its screening of the sheet's gap isn't included.", "A stack has a gap if r²SCAN gives it over 0.3 eV at its one k-point. The others are averaged in, and the mean is unsound if they are the majority.", "By our own rule, a cell is partly crystallised if its cations' strongest Bragg peak is over half a perfect crystal's. Glassy ones have 0.15 to 0.4 of it, and some lie between.", "The hybrid's gaps of these glasses can miss those of real films by about 2 eV either way. Silica's is 9.9 eV against a measured 8.9 (Afanas'ev and Stesmans, 2000).", "The quick quench leaves defects in some films, such as molecules of water, or silicon with under four anions."], "against_photoemission": "This very pair wasn't compared. In the check's SiO₂ on monolayer WS₂, the barrier for holes is 0.97 eV above one group's measured value. In the check's SiO₂ on multilayer WS₂, the insulator's conduction edge over the channel's valence edge is 0.59 eV above one group's measured value, and the barrier for holes is 0.85 eV above one group's measured value. This design may miss by another amount.", "this_stack": {"electron_barrier_ev": 2.198, "hole_barrier_ev": 4.58, "r2scan_gap_at_one_k_point_ev": 1.532}, "mean_of_all_stacks": {"electron_barrier_ev": 2.472, "hole_barrier_ev": 4.305, "percent_with_a_gap": 100.0}, "partly_crystallised": false, "strongest_bragg_peak_of_the_cations": 0.233, "closest_pair_across_without_hydrogen": {"atoms": "S–O", "angstrom": 2.96}, "hydrogens_on_no_anion": 0, "oxygens_with_two_or_more_hydrogens": 1, "silicons_with_under_four_anions": 0, "quench_ps": 13.8, "structure_from_learned_potential": {"lattice_angstrom": [[10.97, 0.0, 0.0], [-5.485, 9.5, 0.0], [0.0, 0.0, 27.409]], "sites_fractional": [["W", 0.1488, 0.6569, 0.0578], ["S", 0.815, 0.3234, 0.0012], ["S", 0.8153, 0.3233, 0.1152], ["W", 0.3157, 0.9899, 0.0576], ["S", 0.9817, 0.6559, 0.0007], ["S", 0.9818, 0.6578, 0.1147], ["W", 0.1476, 0.1551, 0.0578], ["S", 0.8157, 0.8235, 0.9999], ["S", 0.8137, 0.8227, 0.1131], ["W", 0.3155, 0.4909, 0.0579], ["S", 0.9822, 0.1567, 0.0009], ["S", 0.9816, 0.1561, 0.1145], ["W", 0.4819, 0.8231, 0.0573], ["S", 0.149, 0.4902, 0.001], ["S", 0.1481, 0.49, 0.1145], ["W", 0.483, 0.3232, 0.0578], ["S", 0.1489, 0.99, 0.0004], ["S", 0.1483, 0.9895, 0.1144], ["W", 0.6481, 0.6556, 0.0567], ["S", 0.3144, 0.3231, 0.0018], ["S", 0.3152, 0.3224, 0.1141], ["W", 0.8151, 0.9899, 0.0572], ["S", 0.481, 0.6557, 0.0], ["S", 0.4831, 0.6572, 0.114], ["W", 0.6482, 0.1565, 0.058], ["S", 0.3151, 0.823, 0.0005], ["S", 0.3159, 0.8236, 0.1147], ["W", 0.8147, 0.4897, 0.0581], ["S", 0.4825, 0.1571, 0.0006], ["S", 0.4818, 0.1571, 0.115], ["W", 0.9819, 0.8231, 0.0572], ["S", 0.6489, 0.4887, 0.0004], ["S", 0.6479, 0.4905, 0.1148], ["W", 0.9817, 0.3232, 0.0578], ["S", 0.6489, 0.9907, 0.0005], ["S", 0.649, 0.9896, 0.1145], ["O", 0.5259, 0.4714, 0.8114], ["Si", 0.2933, 0.371, 0.2465], ["O", 0.0646, 0.4784, 0.5582], ["O", 0.1125, 0.9742, 0.458], ["O", 0.6324, 0.3143, 0.2419], ["Si", 0.6678, 0.7259, 0.3888], ["Si", 0.9853, 0.2964, 0.7048], ["O", 0.6613, 0.0531, 0.5787], ["O", 0.3995, 0.0547, 0.2392], ["O", 0.8185, 0.5149, 0.48], ["O", 0.8488, 0.1509, 0.4167], ["Si", 0.5298, 0.531, 0.8664], ["O", 0.416, 0.3869, 0.3729], ["O", 0.6553, 0.3154, 0.4215], ["O", 0.1554, 0.9231, 0.5968], ["Si", 0.5123, 0.309, 0.5593], ["O", 0.4062, 0.949, 0.6266], ["O", 0.3739, 0.7197, 0.4648], ["Si", 0.8813, 0.0016, 0.84], ["O", 0.4345, 0.196, 0.318], ["O", 0.4998, 0.1581, 0.568], ["O", 0.9248, 0.6152, 0.5701], ["O", 0.1805, 0.1689, 0.337], ["Si", 0.4411, 0.8844, 0.4768], ["O", 0.9439, 0.002, 0.2875], ["O", 0.038, 0.0269, 0.5422], ["O", 0.3356, 0.5715, 0.3856], ["O", 0.006, 0.6729, 0.3425], ["Si", 0.0572, 0.1619, 0.3018], ["O", 0.3162, 0.4748, 0.201], ["O", 0.8654, 0.2977, 0.8254], ["Si", 0.8002, 0.7556, 0.6569], ["Si", 0.8414, 0.6988, 0.8511], ["Si", 0.505, 0.5247, 0.6807], ["Si", 0.0846, 0.6304, 0.5614], ["O", 0.3542, 0.9532, 0.4518], ["O", 0.3968, 0.9156, 0.7437], ["Mg", 0.9427, 0.741, 0.7362], ["O", 0.1834, 0.8509, 0.6843], ["O", 0.6357, 0.1125, 0.7796], ["O", 0.1458, 0.1389, 0.6286], ["O", 0.8387, 0.8504, 0.7084], ["O", 0.5286, 0.8353, 0.803], ["Si", 0.3992, 0.7042, 0.8334], ["Si", 0.8455, 0.6424, 0.3399], ["O", 0.8061, 0.708, 0.3871], ["O", 0.0174, 0.3634, 0.6513], ["O", 0.4384, 0.3909, 0.8984], ["O", 0.7368, 0.4746, 0.3409], ["O", 0.7889, 0.3231, 0.6058], ["Si", 0.2772, 0.2929, 0.611], ["O", 0.309, 0.5727, 0.7957], ["O", 0.1957, 0.9127, 0.3752], ["Mg", 0.1526, 0.7831, 0.8444], ["O", 0.3376, 0.4706, 0.2951], ["O", 0.793, 0.0566, 0.8737], ["Si", 0.7799, 0.2161, 0.5661], ["O", 0.6975, 0.3763, 0.7816], ["Si", 0.753, 0.9938, 0.4364], ["O", 0.8608, 0.6522, 0.6706], ["O", 0.3503, 0.2721, 0.5633], ["O", 0.1186, 0.7885, 0.7721], ["Si", 0.8733, 0.2405, 0.3678], ["O", 0.9265, 0.1267, 0.7041], ["O", 0.23, 0.9886, 0.867], ["O", 0.629, 0.6623, 0.6505], ["O", 0.5961, 0.4899, 0.7202], ["Si", 0.9223, 0.6505, 0.5108], ["O", 0.8296, 0.9745, 0.7846], ["Si", 0.266, 0.5399, 0.7394], ["O", 0.127, 0.2547, 0.2534], ["O", 0.1341, 0.3802, 0.7342], ["O", 0.7469, 0.257, 0.5102], ["Si", 0.7467, 0.3546, 0.3708], ["Si", 0.2343, 0.8014, 0.7326], ["O", 0.4228, 0.8988, 0.5347], ["O", 0.1058, 0.8926, 0.2848], ["O", 0.833, 0.7206, 0.2915], ["Si", 0.0553, 0.9927, 0.5978], ["Si", 0.92, 0.2231, 0.8638], ["Si", 0.1487, 0.8159, 0.3266], ["O", 0.1895, 0.7101, 0.6053], ["O", 0.2081, 0.3832, 0.5938], ["O", 0.2168, 0.6492, 0.7203], ["Mg", 0.7895, 0.4892, 0.621], ["O", 0.6194, 0.4416, 0.5886], ["Si", 0.2367, 0.8629, 0.6285], ["Si", 0.6496, 0.4922, 0.7751], ["O", 0.5494, 0.3336, 0.499], ["Si", 0.9777, 0.9419, 0.4919], ["O", 0.4045, 0.5712, 0.7082], ["O", 0.7146, 0.8903, 0.3897], ["Si", 0.3947, 0.5945, 0.4425], ["O", 0.72, 0.2084, 0.3445], ["O", 0.2729, 0.7934, 0.3057], ["O", 0.8599, 0.9743, 0.4717], ["O", 0.4752, 0.6426, 0.8693], ["O", 0.6498, 0.9404, 0.718], ["O", 0.9358, 0.8604, 0.2093], ["O", 0.911, 0.3994, 0.3851], ["O", 0.3771, 0.2891, 0.2391], ["Si", 0.7002, 0.3502, 0.4785], ["Si", 0.2445, 0.9898, 0.4264], ["Si", 0.0502, 0.355, 0.5939], ["O", 0.3336, 0.451, 0.4707], ["O", 0.8899, 0.7737, 0.5016], ["Si", 0.4772, 0.2222, 0.2577], ["Si", 0.5514, 0.9495, 0.7617], ["Si", 0.9536, 0.8679, 0.2679], ["O", 0.8969, 0.878, 0.6177], ["O", 0.9792, 0.2296, 0.3312], ["O", 0.9289, 0.2136, 0.5677], ["Si", 0.4992, 0.0141, 0.5773], ["O", 0.3967, 0.3798, 0.6524], ["O", 0.9639, 0.6727, 0.8655], ["Mg", 0.4195, 0.3476, 0.45], ["Si", 0.7636, 0.2737, 0.779], ["O", 0.8939, 0.8681, 0.8561], ["Si", 0.4125, 0.5227, 0.3466], ["O", 0.333, 0.1599, 0.4116], ["O", 0.0909, 0.6963, 0.5069], ["O", 0.3023, 0.7529, 0.8588], ["O", 0.8622, 0.316, 0.7307], ["O", 0.9918, 0.3301, 0.9085], ["O", 0.7931, 0.648, 0.7902], ["O", 0.6963, 0.6126, 0.8814], ["O", 0.5738, 0.6483, 0.3406], ["O", 0.0227, 0.1618, 0.8425], ["Si", 0.3384, 0.2207, 0.3552], ["Si", 0.811, 0.9777, 0.7269], ["O", 0.6077, 0.9676, 0.4617], ["O", 0.568, 0.6515, 0.4361], ["H", 0.905, 0.7695, 0.1949], ["H", 0.4517, 0.0491, 0.2119], ["H", 0.3077, 0.5559, 0.2082], ["H", 0.3336, 0.8704, 0.2839], ["H", 0.315, 0.0382, 0.886], ["H", 0.1877, 0.0473, 0.8664], ["H", 0.9847, 0.4142, 0.9076], ["H", 0.3947, 0.3948, 0.9285]]}, "structure_after_r2scan": {"lattice_angstrom": [[10.97, 0.0, 0.0], [-5.485, 9.5, 0.0], [0.0, 0.0, 27.409]], "sites_fractional": [["W", 0.1252, 0.6466, 0.0571], ["S", 0.7923, 0.3133, 0.9996], ["S", 0.7913, 0.3121, 0.1142], ["W", 0.2919, 0.9795, 0.0562], ["S", 0.9584, 0.6453, 0.9995], ["S", 0.9579, 0.6467, 0.1142], ["W", 0.124, 0.1447, 0.0565], ["S", 0.7916, 0.8127, 0.9987], ["S", 0.79, 0.8116, 0.1128], ["W", 0.292, 0.48, 0.0571], ["S", 0.9581, 0.1458, 0.9994], ["S", 0.9579, 0.145, 0.114], ["W", 0.4587, 0.8131, 0.056], ["S", 0.1258, 0.4809, 0.0003], ["S", 0.1251, 0.4795, 0.1143], ["W", 0.459, 0.3126, 0.0565], ["S", 0.1248, 0.9791, 0.9989], ["S", 0.1254, 0.9791, 0.1136], ["W", 0.6247, 0.6453, 0.0559], ["S", 0.2909, 0.3129, 0.0], ["S", 0.2913, 0.3112, 0.1134], ["W", 0.7914, 0.9793, 0.0562], ["S", 0.4576, 0.6453, 0.9989], ["S", 0.4598, 0.6477, 0.1133], ["W", 0.6252, 0.1461, 0.0564], ["S", 0.2908, 0.8122, 0.9991], ["S", 0.293, 0.8139, 0.1138], ["W", 0.7915, 0.4792, 0.057], ["S", 0.4586, 0.1462, 0.999], ["S", 0.4586, 0.146, 0.1137], ["W", 0.9582, 0.8127, 0.0562], ["S", 0.626, 0.4786, 0.9993], ["S", 0.6244, 0.4794, 0.1141], ["W", 0.9585, 0.3126, 0.0569], ["S", 0.6252, 0.9798, 0.9988], ["S", 0.6249, 0.9792, 0.1135], ["O", 0.531, 0.47, 0.8106], ["Si", 0.2992, 0.3714, 0.2486], ["O", 0.0733, 0.4818, 0.5567], ["O", 0.1142, 0.9706, 0.458], ["O", 0.6468, 0.3194, 0.2502], ["Si", 0.6711, 0.7317, 0.3889], ["Si", 0.9938, 0.2992, 0.7034], ["O", 0.6687, 0.0563, 0.5792], ["O", 0.4087, 0.0611, 0.2433], ["O", 0.8242, 0.5172, 0.4803], ["O", 0.8558, 0.157, 0.4174], ["Si", 0.5346, 0.53, 0.8657], ["O", 0.4203, 0.3916, 0.3756], ["O", 0.6601, 0.3166, 0.4215], ["O", 0.1649, 0.9272, 0.5957], ["Si", 0.5207, 0.3132, 0.5595], ["O", 0.4139, 0.9525, 0.6271], ["O", 0.3797, 0.7259, 0.4659], ["Si", 0.8853, 0.0019, 0.8394], ["O", 0.4424, 0.1997, 0.3225], ["O", 0.5081, 0.1628, 0.5692], ["O", 0.9326, 0.617, 0.5702], ["O", 0.1858, 0.1717, 0.3399], ["Si", 0.448, 0.8906, 0.4771], ["O", 0.945, 0.0054, 0.2928], ["O", 0.045, 0.0311, 0.5415], ["O", 0.3391, 0.5745, 0.3878], ["O", 0.0102, 0.6798, 0.3438], ["Si", 0.0635, 0.1657, 0.3042], ["O", 0.3204, 0.4741, 0.2032], ["O", 0.8694, 0.2968, 0.8243], ["Si", 0.8095, 0.7584, 0.6566], ["Si", 0.8458, 0.698, 0.8503], ["Si", 0.5131, 0.5277, 0.6798], ["Si", 0.0924, 0.6334, 0.5604], ["O", 0.3606, 0.9586, 0.4523], ["O", 0.4049, 0.9154, 0.7416], ["Mg", 0.9507, 0.742, 0.7364], ["O", 0.1893, 0.8511, 0.6834], ["O", 0.6426, 0.1132, 0.7772], ["O", 0.1534, 0.1414, 0.628], ["O", 0.8484, 0.8541, 0.7076], ["O", 0.5386, 0.8353, 0.8003], ["Si", 0.4092, 0.7063, 0.8316], ["Si", 0.8495, 0.6481, 0.3406], ["O", 0.81, 0.7149, 0.3877], ["O", 0.0259, 0.3681, 0.6502], ["O", 0.4399, 0.3912, 0.8976], ["O", 0.7406, 0.4806, 0.3429], ["O", 0.7979, 0.3266, 0.6053], ["Si", 0.2844, 0.2957, 0.6104], ["O", 0.3175, 0.5739, 0.7943], ["O", 0.2043, 0.9199, 0.3749], ["Mg", 0.1597, 0.7831, 0.8445], ["O", 0.3349, 0.469, 0.2978], ["O", 0.7928, 0.0542, 0.8718], ["Si", 0.7872, 0.2187, 0.5656], ["O", 0.7041, 0.377, 0.7797], ["Si", 0.7586, 0.9992, 0.4362], ["O", 0.8693, 0.6546, 0.6706], ["O", 0.3581, 0.2753, 0.5628], ["O", 0.1273, 0.7899, 0.7716], ["Si", 0.8818, 0.2481, 0.3685], ["O", 0.9353, 0.1297, 0.7019], ["O", 0.2389, 0.9842, 0.8695], ["O", 0.6383, 0.6657, 0.65], ["O", 0.6028, 0.4912, 0.7192], ["Si", 0.9278, 0.6531, 0.5109], ["O", 0.8401, 0.9806, 0.7831], ["Si", 0.2738, 0.5417, 0.7381], ["O", 0.134, 0.2506, 0.2546], ["O", 0.1428, 0.3815, 0.7327], ["O", 0.7527, 0.2591, 0.51], ["Si", 0.7516, 0.3583, 0.3704], ["Si", 0.2414, 0.802, 0.7317], ["O", 0.4292, 0.905, 0.535], ["O", 0.1073, 0.8977, 0.2853], ["O", 0.8353, 0.7247, 0.2923], ["Si", 0.0636, 0.9957, 0.5969], ["Si", 0.921, 0.2213, 0.8636], ["Si", 0.1523, 0.8216, 0.3265], ["O", 0.1981, 0.7134, 0.6041], ["O", 0.2153, 0.3854, 0.5928], ["O", 0.2224, 0.6493, 0.719], ["Mg", 0.7973, 0.4916, 0.6216], ["O", 0.6275, 0.4458, 0.589], ["Si", 0.2443, 0.8655, 0.6278], ["Si", 0.6549, 0.4924, 0.7744], ["O", 0.5564, 0.3368, 0.4994], ["Si", 0.9811, 0.943, 0.4918], ["O", 0.4126, 0.575, 0.7067], ["O", 0.7172, 0.8962, 0.3892], ["Si", 0.401, 0.6004, 0.4442], ["O", 0.7282, 0.2129, 0.3449], ["O", 0.2745, 0.7963, 0.3053], ["O", 0.8639, 0.9753, 0.4712], ["O", 0.4842, 0.6449, 0.8676], ["O", 0.6589, 0.9424, 0.7158], ["O", 0.9353, 0.8756, 0.2114], ["O", 0.9161, 0.4057, 0.3859], ["O", 0.3906, 0.297, 0.2437], ["Si", 0.706, 0.3524, 0.4781], ["Si", 0.2495, 0.9929, 0.4268], ["Si", 0.0578, 0.3586, 0.5927], ["O", 0.3428, 0.4596, 0.4741], ["O", 0.8936, 0.7756, 0.5035], ["Si", 0.4897, 0.2286, 0.2622], ["Si", 0.5598, 0.95, 0.7595], ["Si", 0.9547, 0.8744, 0.2695], ["O", 0.9064, 0.8795, 0.617], ["O", 0.9924, 0.2419, 0.333], ["O", 0.9365, 0.2169, 0.5667], ["Si", 0.507, 0.0182, 0.5779], ["O", 0.4036, 0.3822, 0.6519], ["O", 0.9693, 0.6727, 0.8636], ["Mg", 0.4211, 0.3507, 0.4525], ["Si", 0.7703, 0.2744, 0.7776], ["O", 0.8972, 0.8672, 0.8544], ["Si", 0.4143, 0.5251, 0.3482], ["O", 0.3357, 0.1643, 0.4145], ["O", 0.0965, 0.6996, 0.5062], ["O", 0.3135, 0.7576, 0.856], ["O", 0.871, 0.3186, 0.7296], ["O", 0.9893, 0.3269, 0.9086], ["O", 0.7979, 0.648, 0.7892], ["O", 0.7011, 0.6095, 0.8803], ["O", 0.575, 0.6517, 0.3414], ["O", 0.0259, 0.162, 0.8434], ["Si", 0.3439, 0.2253, 0.3577], ["Si", 0.8203, 0.9814, 0.7256], ["O", 0.6147, 0.974, 0.4625], ["O", 0.574, 0.6595, 0.4369], ["H", 0.9068, 0.7886, 0.1944], ["H", 0.4645, 0.0532, 0.2178], ["H", 0.302, 0.5492, 0.21], ["H", 0.3376, 0.8748, 0.2844], ["H", 0.3259, 0.0291, 0.8875], ["H", 0.1922, 0.0372, 0.8759], ["H", 0.9784, 0.4087, 0.9097], ["H", 0.3868, 0.3918, 0.9256]]}, "definitions": "The barrier for holes is the channel's valence edge less the insulator's, and that for electrons is the insulator's conduction edge less the channel's. By our own rule, the glass's valence edge passes over one filled level for every 20 anions, which in oxides usually puts it 0.2 to 0.7 eV under the highest, and with nitrogen can put it further. Its conduction edge passes over up to as many empty levels that are spread over fewer than ten atoms.", "run_times": ["r²SCAN and HSE06 on the channel in our DFT code, 2 runs (3 to 12 atoms): 22 to 28 s each on 16 vCPUs (AMD EPYC, Intel Xeon).", "melt, quench and vibrations of the glass with PET-MAD, 6 runs (116 atoms): 1,085 to 1,237 s each on 4 vCPUs (Intel Xeon).", "r²SCAN relaxation of the glass in our DFT code, 6 runs (116 atoms): 180 to 485 s each on 16 vCPUs (AMD EPYC, Intel Xeon).", "levels of the glass in our DFT code, once with HSE06 and twice with dielectric-dependent PBE0, 6 runs (116 atoms): 208 to 313 s each on 16 vCPUs (AMD EPYC).", "melt and quench of the film with PET-MAD, 16 runs (140 atoms): 2,086 to 3,187 s each on 4 vCPUs (AMD EPYC).", "relaxation of the sheet on the film with PET-MAD and D3, 16 runs (176 atoms): 417 to 777 s each on 4 vCPUs (AMD EPYC).", "r²SCAN+rVV10 relaxation of the stack in our DFT code, 16 runs (176 atoms): 68 to 147 s each on 16 vCPUs (AMD EPYC, Intel Xeon)."]}